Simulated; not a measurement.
{"formula": "RbCa2Nb3O10", "space_group": "P4/mmm", "property": "infrared spectrum", "method": {"name": "r²SCAN, from the harmonic vibrations at Γ and the Born charges", "program": "dft", "known_error": "In our tests of r²SCAN on 200 measured infrared and Raman lines of 41 crystals, half of the frequencies were within 1.6% and nine in ten within 7%, soft ones worst, but no intensity was compared with a measurement."}, "notes": ["By symmetry, the optical modes are 5A1g + B1g + 6Eg, seen in Raman spectra alone; 7A2u + 9Eu, seen in infrared spectra alone; and 2B2u, seen in neither.", "Only a few kinds of bond are examined in naming a mode's motion, so it may also stretch others.", "The lines are at their harmonic, transverse frequencies, and a negative one is imaginary. Stability away from Γ wasn't calculated. Intensities are areas, averaged over directions and for a mole of the formula as it's written. A relative one has the largest as 100, and is null where symmetry forbids the line. Brackets give the direction of the field that is absorbed. Only the main shares of the kinetic energy are given.", "The remaining notes are on the crystal's structure and ground state.", "A real form can lie above another if it is made at high pressure or temperature. DFT can also misrank two forms, as r²SCAN puts rutile above anatase, and hcp Co above bcc.", "The gap in r²SCAN is typically 20 to 30% too narrow, by our tests."], "caution": "Some of these results are doubtful; see the notes after them.", "structure": {"cell": {"a": 3.907, "c": 15.058}, "sites": [["Rb", "1a", 0, 0, 0], ["Ca", "2g", 0, 0, 0.3506], ["Nb", "1d", 0.5, 0.5, 0.5], ["Nb", "2h", 0.5, 0.5, 0.2179], ["O", "2e", 0, 0.5, 0.5], ["O", "2h", 0.5, 0.5, 0.1005], ["O", "2h", 0.5, 0.5, 0.3708], ["O", "4i", 0, 0.5, 0.2464]], "relaxed_in": "r²SCAN", "starting_structure": "a calculated one from the Materials Project"}, "values": {"infrared_active_lines": 16, "strongest_line_cm-1": null, "as_calculated_for_the_unstable_structure": {"strongest_line_cm-1": 170, "its_intensity_km_per_mol": 5666, "total_intensity_km_per_mol": 24294, "highest_polar_longitudinal_frequency_cm-1": 932, "lines": [{"frequency_cm-1": -128, "symmetry": "Eu (⊥ c)", "relative_intensity": 69, "raman_active": false, "kinetic_energy": "O 79%, Ca 18%"}, {"frequency_cm-1": 33, "symmetry": "Eg", "relative_intensity": null, "raman_active": true, "kinetic_energy": "Ca 48%, Nb 38%"}, {"frequency_cm-1": 39, "symmetry": "Eu (⊥ c)", "relative_intensity": 0, "raman_active": false, "kinetic_energy": "Rb 84%"}, {"frequency_cm-1": 57, "symmetry": "A2u (∥ c)", "relative_intensity": 3, "raman_active": false, "kinetic_energy": "Rb 81%"}, {"frequency_cm-1": 73, "symmetry": "Eu (⊥ c)", "relative_intensity": 18, "raman_active": false, "kinetic_energy": "Nb 58%, O 34%"}, {"frequency_cm-1": 98, "symmetry": "Eu (⊥ c)", "relative_intensity": 5, "raman_active": false, "kinetic_energy": "O 34%, Nb 34%, Ca 32%"}, {"frequency_cm-1": 109, "symmetry": "Eg", "relative_intensity": null, "raman_active": true, "kinetic_energy": "Ca 44%, Nb 31%, O 24%"}, {"frequency_cm-1": 110, "symmetry": "A1g", "relative_intensity": null, "raman_active": true, "kinetic_energy": "Nb 56%, O 30%"}, {"frequency_cm-1": 159, "symmetry": "A2u (∥ c)", "relative_intensity": 0, "raman_active": false, "kinetic_energy": "Nb 54%, O 37%"}, {"frequency_cm-1": 170, "symmetry": "Eu (⊥ c)", "relative_intensity": 100, "raman_active": false, "kinetic_energy": "O 54%, Nb 36%"}, {"frequency_cm-1": 180, "symmetry": "B2u", "relative_intensity": null, "raman_active": false, "kinetic_energy": "O 100%"}, {"frequency_cm-1": 182, "symmetry": "Eg", "relative_intensity": null, "raman_active": true, "kinetic_energy": "O 89%"}, {"frequency_cm-1": 193, "symmetry": "A2u (∥ c)", "relative_intensity": 1, "raman_active": false, "kinetic_energy": "Ca 76%, Nb 18%"}, {"frequency_cm-1": 193, "symmetry": "Eg", "relative_intensity": null, "raman_active": true, "kinetic_energy": "O 80%, Nb 18%"}, {"frequency_cm-1": 197, "symmetry": "Eu (⊥ c)", "relative_intensity": 3, "raman_active": false, "kinetic_energy": "O 84%"}, {"frequency_cm-1": 217, "symmetry": "A1g", "relative_intensity": null, "raman_active": true, "kinetic_energy": "Ca 80%, Nb 16%"}, {"frequency_cm-1": 219, "symmetry": "Eu (⊥ c)", "relative_intensity": 5, "raman_active": false, "kinetic_energy": "O 89%"}, {"frequency_cm-1": 281, "symmetry": "Eg", "relative_intensity": null, "raman_active": true, "kinetic_energy": "O 94%"}, {"frequency_cm-1": 296, "symmetry": "B1g", "relative_intensity": null, "raman_active": true, "kinetic_energy": "O 100%"}, {"frequency_cm-1": 296, "symmetry": "B2u", "relative_intensity": null, "raman_active": false, "kinetic_energy": "O 100%"}, {"frequency_cm-1": 386, "symmetry": "A2u (∥ c)", "relative_intensity": 12, "raman_active": false, "kinetic_energy": "O 70%, Nb 29%"}, {"frequency_cm-1": 442, "symmetry": "A2u (∥ c)", "relative_intensity": 9, "raman_active": false, "kinetic_energy": "O 78%, Nb 18%"}, {"frequency_cm-1": 469, "symmetry": "A1g", "relative_intensity": null, "raman_active": true, "kinetic_energy": "O 84%"}, {"frequency_cm-1": 574, "symmetry": "Eu (⊥ c)", "relative_intensity": 60, "raman_active": false, "kinetic_energy": "O 99%", "motion": "stretches Nb–O"}, {"frequency_cm-1": 576, "symmetry": "Eg", "relative_intensity": null, "raman_active": true, "kinetic_energy": "O 99%", "motion": "stretches Nb–O"}, {"frequency_cm-1": 638, "symmetry": "Eu (⊥ c)", "relative_intensity": 80, "raman_active": false, "kinetic_energy": "O 98%", "motion": "stretches Nb–O"}, {"frequency_cm-1": 660, "symmetry": "A2u (∥ c)", "relative_intensity": 54, "raman_active": false, "kinetic_energy": "O 86%", "motion": "stretches Nb–O"}, {"frequency_cm-1": 772, "symmetry": "A1g", "relative_intensity": null, "raman_active": true, "kinetic_energy": "O 98%", "motion": "stretches Nb–O"}, {"frequency_cm-1": 896, "symmetry": "A2u (∥ c)", "relative_intensity": 9, "raman_active": false, "kinetic_energy": "O 86%", "motion": "stretches Nb–O"}, {"frequency_cm-1": 938, "symmetry": "A1g", "relative_intensity": null, "raman_active": true, "kinetic_energy": "O 85%, Nb 15%", "motion": "stretches Nb–O"}]}}, "ground_state": {"method": "r²SCAN", "program": "dft", "energy_above_hull_meV_per_atom": 46, "magnetic_order": "none"}, "notes_on_the_results": {"notes": ["No line or strength counts as a value, since the structure is unstable.", "The Born charges, as means over directions and each element's atoms, are 1.45 for Rb, 2.36 for Ca, 6.86 for Nb and −2.68 for O. A line's dipole needn't follow from the mean Born charges, since their principal values run from 1.24 to 1.89 for Rb, from 5.36 to 8.43 for Nb and from −6.48 to −1.10 for O.", "An imaginary frequency means that in r²SCAN the crystal would distort along that vibration. Moving the atoms along the vibration at 128i cm⁻¹ would lower the space group to Amm2 or Pmm2, or further, depending on how its components are combined.", "The remaining notes are on the crystal's structure and ground state.", "The crystal lies 46 meV per atom above another structure of this formula, one from OQMD in space group Pc."]}, "run_times": {"this_property": ["r²SCAN DFPT Γ-point phonons, permittivity and Born charges with their ground state (16 atoms, 64 k-points, further k-points of its own for the field's response): 58 s on 16 vCPUs (Intel Xeon)."]}}